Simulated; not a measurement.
{"material": "P6₃/mmc Nb₂AlC(0001) on P4₂/mnm TaO₂(100)", "family": "joints between two conductors", "design": {"substrate": "TaO2", "film": "Nb2AlC", "fit": 1}, "method": "One abrupt interface between two stoichiometric slabs in vacuum, at 0 K, with the film strained to the substrate. Indices are on the axes of each space group's standard setting. Each crystal was relaxed beforehand in r²SCAN+rVV10 in VASP. The learned potential PET-MAD ranked its faces and endings, and with D3 chose the arrangement, and but for magnetic metals and some other magnets set the film's thinning and inner displacements and each slab's far face, which DFT holds as they are. r²SCAN+rVV10 in our DFT code (PAW, 480 eV, dipole correction) relaxed up to 6 Å on each side of the interface, and the same atoms of each slab alone, for up to three pairs of endings. The values are those of the pair with the highest work of separation less the cost of its two cuts, which is the potential's less what the bare slabs gain in DFT.", "check_against_measurements": {"summary": "The works were compared with published values for 30 pairs. The 6 pairs of solid elements, whose values rest on estimated surface energies, were 0.27 J/m² off (root mean square), but the 24 of a metal on a carbide, nitride or boride, mostly measured as liquid drops and then raised by 28% (the median by which the solid metals' calculated surface energies exceed their liquids' measured surface tensions), were 1.3 J/m² too high on average, and their differences hardly beat predicting none (1.15 against 1.26 J/m²). The work functions of 41 faces, nearly all of elements, were 0.31 eV off, and 0.11 eV too low on average. Works between other compounds, and the distance, are unchecked. About a fifth of the library was added after this comparison: most of its magnets, ordered alloys and semimetals, every crystal of over 24 atoms, and those with Pr, Nd or a noble gas.", "properties": {"work of separation": {"bar": "missed, with an error in a change of 1.18 J/m², against a bar of 0.45 and 1.44 for predicting no change", "least_change_taken_as_resolved": "1.45 J/m²"}, "contact potential": {"bar": "missed, with an error in a change of 0.41 eV, against a bar of 0.30 and 0.82 for predicting no change", "least_change_taken_as_resolved": "0.45 eV"}}}, "warnings": ["Nothing tests how far the two crystals would react in time, or whether this interface could be grown. Other faces, endings or oxygen contents can give very different values."], "substrate": {"formula": "TaO2", "space_group": "P4_2/mnm", "lattice_lengths_A": [4.948, 4.948, 2.853], "face": "(100)", "cells_in_the_ending": 1, "outer_planes_before_relaxing": "O, Ta at 1.1 Å, O at 2.1 Å, O at 2.5 Å", "on_the_relaxed_bare_face": "each element's outermost atom lies at a depth of 0.0 Å for O and 1.3 Å for Ta", "bare_work_function_eV": 4.72}, "film": {"formula": "Nb2AlC", "space_group": "P6_3/mmc", "lattice_lengths_A": [3.097, 3.097, 13.922], "face": "(0001)", "cells_in_the_ending": 1, "outer_planes_before_relaxing": "Nb, C at 1.3 Å, Nb at 2.5 Å", "on_the_relaxed_bare_face": "each element's outermost atom lies at a depth of 0.0 Å for Nb, 1.1 Å for C and 4.6 Å for Al", "note": "The lattice lengths are the unstrained crystal's, and the bare levels the strained film's.", "bare_work_function_eV": 4.76}, "fit": "13 cells of Nb₂AlC(0001) on 8 of TaO₂(100), with [2-750] along [001], in 112.9 Å² and 224 atoms; the film is strained by +2.4% and +2.2% in the plane and −2.0% along its normal", "values": {"work_of_separation_J_per_m2": 2.9, "shortest_distance_across_A": 2.03, "contact_potential_eV": 0.04}, "standard_errors": {}, "definitions": {"work_of_separation_J_per_m2": "The energy to part the interface into two relaxed slabs, with the film still strained.", "shortest_distance_across_A": "The shortest distance between an atom of the substrate and one of the film.", "contact_potential_eV": "The film's work function less the substrate's, on the bare faces that join."}, "search": ["the learned potential PET-MAD, with D3's dispersion, relaxed 32 placings of 2 pairs of endings, and has a work of separation of 2.88 J/m² for this one", "TaO₂ ends, before relaxing and in one cell of its face, in O, Ta at 1.1 Å, O at 2.1 Å, O at 2.5 Å", "Nb₂AlC ends, before relaxing and in one cell of its face, in Nb, C at 1.3 Å, Nb at 2.5 Å"], "other_endings": ["in the same DFT with Nb₂AlC ending in Al, Nb at 2.2 Å, which ranks 0.85 J/m² behind: contact potential −0.58 eV and work of separation 2.09 J/m², with a bare work function of 4.14 eV for Nb₂AlC and Al–O nearest across (its joined cell's furthest atom, of O, moved 0.97 Å)"], "bonding": "shortest distance across 2.03 Å (Nb–O, the film's atom first); contacts within 1.17 times their covalent radii and 0.7 Å of both atoms' shortest: Nb–O 11.5 per nm² at 2.03–2.51 Å, Nb–Ta 8.0 per nm² at 2.71–3.21 Å", "structure": {"cell_A": [[-11.414, 0.0, 0.0], [-5.707, -9.896, 0.0], [0.0, 0.0, 38.4]], "symbols": "O Ta O O Ta O O Ta O O Ta O O Ta O O Ta O O Ta O O Ta O O Ta O O Ta O O Ta O O Ta O O Ta O O Ta O O Ta O O Ta O O Ta O O Ta O O Ta O O Ta O O Ta O O Ta O O Ta O O Ta O O Ta O O Ta O O Ta O O Ta O O Ta O O Ta O O Ta O O Ta O O Ta O O Ta O O Ta O O Ta O O Ta O O Ta O O Ta O O Ta O Al Nb C Nb Al Nb C Nb Al Nb C Nb Al Nb C Nb Al Nb C Nb Al Nb C Nb Al Nb C Nb Al Nb C Nb Al Nb C Nb Al Nb C Nb Al Nb C Nb Al Nb C Nb Al Nb C Nb Al Nb C Nb Al Nb C Nb Al Nb C Nb Al Nb C Nb Al Nb C Nb Al Nb C Nb Al Nb C Nb Al Nb C Nb Al Nb C Nb Al Nb C Nb Al Nb C Nb Al Nb C Nb Al Nb C Nb", "substrate_atoms": 120, "positions_from_the_learned_potential_A": [[-9.98, -4.56, 6.72], [-11.41, -5.0, 7.96], [-9.98, -1.33, 8.65], [-11.42, -3.67, 9.31], [-9.99, -2.49, 10.33], [-11.42, -1.33, 11.3], [-9.99, -3.85, 11.76], [-11.41, -4.95, 12.8], [-9.97, -1.13, 13.75], [-11.38, -3.52, 14.27], [-9.83, -2.47, 15.27], [-11.41, -1.45, 15.97], [-9.83, -3.83, 16.71], [-11.08, -4.85, 17.86], [-10.17, -1.39, 18.19], [-7.13, -4.56, 6.72], [-8.56, -5.0, 7.96], [-7.13, -1.33, 8.65], [-8.56, -3.67, 9.31], [-7.13, -2.49, 10.33], [-8.56, -1.33, 11.3], [-7.14, -3.85, 11.76], [-8.56, -4.95, 12.8], [-7.13, -1.13, 13.77], [-8.55, -3.57, 14.2], [-7.13, -2.47, 15.29], [-8.54, -1.3, 16.21], [-6.98, -3.86, 16.75], [-8.35, -4.95, 17.85], [-7.33, -1.18, 18.65], [-12.84, -9.51, 6.72], [-8.56, -0.05, 7.96], [-12.84, -6.28, 8.65], [-14.27, -8.61, 9.31], [-12.84, -7.44, 10.33], [-14.27, -6.28, 11.3], [-12.84, -8.79, 11.76], [-8.56, 0.0, 12.8], [-12.82, -6.07, 13.77], [-14.25, -8.46, 14.26], [-12.68, -7.39, 15.29], [-14.24, -6.4, 15.94], [-13.03, -8.75, 16.69], [-14.49, -9.83, 17.75], [-12.75, -5.77, 18.88], [-4.28, -4.56, 6.72], [-5.7, -5.0, 7.96], [-4.28, -1.33, 8.65], [-5.71, -3.67, 9.31], [-4.28, -2.49, 10.33], [-5.71, -1.33, 11.3], [-4.28, -3.85, 11.76], [-5.71, -4.95, 12.8], [-4.28, -1.15, 13.74], [-5.71, -3.58, 14.22], [-4.45, -2.43, 15.26], [-5.75, -1.3, 16.26], [-4.16, -3.83, 16.64], [-5.52, -4.91, 17.81], [-4.46, -1.16, 18.47], [-9.98, -9.51, 6.72], [-5.7, -0.05, 7.96], [-9.98, -6.28, 8.65], [-11.42, -8.61, 9.31], [-9.99, -7.44, 10.33], [-11.42, -6.28, 11.3], [-9.99, -8.79, 11.76], [-5.71, 0.0, 12.8], [-10.0, -6.05, 13.84], [-11.41, -8.52, 14.24], [-9.98, -7.4, 15.32], [-11.41, -6.32, 16.43], [-10.14, -8.8, 16.77], [-11.67, -9.78, 17.83], [-9.8, -6.31, 18.87], [-12.84, -4.56, 6.72], [-14.26, -5.0, 7.96], [-1.42, -1.33, 8.65], [-2.86, -3.67, 9.31], [-12.84, -2.49, 10.33], [-2.86, -1.33, 11.3], [-12.84, -3.85, 11.76], [-2.85, -4.95, 12.8], [-1.42, -1.15, 13.72], [-2.86, -3.53, 14.26], [-1.44, -2.48, 15.29], [-2.88, -1.48, 16.01], [-12.65, -3.82, 16.8], [-2.77, -4.56, 17.94], [-1.68, -1.18, 18.25], [-7.13, -9.51, 6.72], [-2.85, -0.05, 7.96], [-7.13, -6.28, 8.65], [-8.56, -8.61, 9.31], [-7.13, -7.44, 10.33], [-8.56, -6.28, 11.3], [-7.14, -8.79, 11.76], [-2.85, 0.0, 12.8], [-7.16, -6.08, 13.79], [-8.6, -8.55, 14.24], [-7.28, -7.45, 15.31], [-8.56, -6.32, 16.34], [-7.26, -8.83, 16.77], [-8.76, -9.7, 17.94], [-6.89, -6.3, 18.47], [-15.69, -9.51, 6.72], [-11.41, -0.05, 7.96], [-4.28, -6.28, 8.65], [-5.71, -8.61, 9.31], [-15.69, -7.44, 10.33], [-5.71, -6.28, 11.3], [-15.7, -8.79, 11.76], [0.0, 0.0, 12.8], [-4.3, -6.1, 13.71], [-5.76, -8.46, 14.26], [-4.27, -7.41, 15.27], [-5.72, -6.4, 16.08], [-15.88, -8.79, 16.69], [-5.83, -9.86, 17.88], [-3.92, -6.13, 18.17], [-2.27, -2.77, 31.68], [-1.84, -0.99, 29.5], [-3.59, -1.5, 28.29], [-2.27, -2.77, 27.08], [-1.84, -0.99, 24.88], [-2.27, -2.78, 22.68], [-3.52, -1.54, 21.47], [-1.73, -0.95, 20.3], [-12.8, -5.81, 31.68], [-12.37, -4.04, 29.5], [-2.71, -4.54, 28.29], [-12.81, -5.81, 27.08], [-12.37, -4.04, 24.88], [-12.85, -5.84, 22.68], [-2.79, -4.57, 21.48], [-12.4, -4.07, 20.33], [-11.92, -8.86, 31.68], [-11.49, -7.08, 29.5], [-13.25, -7.59, 28.29], [-11.93, -8.86, 27.08], [-11.5, -7.08, 24.88], [-11.92, -8.85, 22.66], [-13.26, -7.58, 21.41], [-11.47, -7.09, 20.24], [-10.61, -3.53, 31.68], [-10.18, -1.75, 29.5], [-11.93, -2.26, 28.29], [-10.62, -3.53, 27.08], [-10.18, -1.75, 24.88], [-10.61, -3.51, 22.69], [-11.9, -2.26, 21.49], [-10.2, -1.68, 20.18], [-9.73, -6.58, 31.68], [-9.3, -4.8, 29.5], [-11.06, -5.31, 28.29], [-9.74, -6.57, 27.08], [-9.3, -4.8, 24.88], [-9.77, -6.58, 22.71], [-11.12, -5.33, 21.54], [-9.4, -4.74, 20.36], [-8.85, -9.62, 31.68], [-8.42, -7.84, 29.5], [-10.18, -8.35, 28.29], [-8.86, -9.62, 27.08], [-8.42, -7.84, 24.88], [-8.83, -9.6, 22.69], [-10.13, -8.3, 21.48], [-8.44, -7.85, 20.15], [-7.53, -4.29, 31.68], [-7.1, -2.51, 29.5], [-8.86, -3.02, 28.29], [-7.54, -4.29, 27.08], [-7.11, -2.51, 24.88], [-7.58, -4.27, 22.72], [-8.85, -2.95, 21.47], [-7.13, -2.57, 20.23], [-6.66, -7.34, 31.68], [-6.23, -5.56, 29.5], [-7.98, -6.07, 28.29], [-6.66, -7.34, 27.08], [-6.23, -5.56, 24.88], [-6.68, -7.33, 22.68], [-8.07, -6.07, 21.52], [-6.37, -5.49, 20.35], [-11.49, -0.49, 31.68], [-5.35, -8.6, 29.5], [-7.1, -9.11, 28.29], [-11.49, -0.48, 27.08], [-5.35, -8.6, 24.88], [-11.47, -0.48, 22.7], [-7.08, -9.07, 21.47], [-5.28, -8.64, 20.3], [-4.46, -5.05, 31.68], [-4.03, -3.27, 29.5], [-5.79, -3.78, 28.29], [-4.47, -5.05, 27.08], [-4.03, -3.27, 24.88], [-4.5, -5.06, 22.68], [-5.79, -3.76, 21.5], [-4.04, -3.3, 20.19], [-15.0, -8.1, 31.68], [-14.57, -6.32, 29.5], [-4.91, -6.83, 28.29], [-15.01, -8.1, 27.08], [-14.57, -6.32, 24.88], [-14.98, -8.09, 22.64], [-4.95, -6.8, 21.44], [-14.66, -6.31, 20.2], [-8.41, -1.25, 31.68], [-13.69, -9.36, 29.5], [-15.45, -9.87, 28.29], [-8.42, -1.25, 27.08], [-13.69, -9.36, 24.88], [-8.41, -1.24, 22.69], [-15.41, -9.88, 21.47], [-13.52, -9.45, 20.26], [-5.34, -2.01, 31.68], [-4.91, -0.23, 29.5], [-6.67, -0.74, 28.29], [-5.35, -2.01, 27.08], [-4.91, -0.23, 24.88], [-5.32, -2.02, 22.68], [-6.59, -0.8, 21.49], [-4.76, -0.17, 20.34]], "relaxed_positions_A": [[-9.98, -4.56, 6.72], [-11.41, -5.0, 7.96], [-9.98, -1.33, 8.65], [-11.42, -3.67, 9.31], [-9.99, -2.49, 10.33], [-11.42, -1.33, 11.3], [-9.99, -3.85, 11.76], [-11.41, -4.95, 12.8], [-9.98, -1.13, 13.76], [-11.38, -3.52, 14.24], [-9.85, -2.47, 15.28], [-11.42, -1.44, 16.0], [-9.85, -3.87, 16.68], [-11.12, -4.88, 17.86], [-10.19, -1.46, 18.2], [-7.13, -4.56, 6.72], [-8.56, -5.0, 7.96], [-7.13, -1.33, 8.65], [-8.56, -3.67, 9.31], [-7.13, -2.49, 10.33], [-8.56, -1.33, 11.3], [-7.14, -3.85, 11.76], [-8.56, -4.95, 12.8], [-7.11, -1.13, 13.8], [-8.57, -3.57, 14.2], [-7.16, -2.5, 15.29], [-8.54, -1.34, 16.23], [-6.94, -3.88, 16.73], [-8.38, -4.9, 17.83], [-7.36, -1.25, 18.66], [-12.84, -9.51, 6.72], [-8.56, -0.05, 7.96], [-12.84, -6.28, 8.65], [-14.27, -8.61, 9.31], [-12.84, -7.44, 10.33], [-14.27, -6.28, 11.3], [-12.84, -8.79, 11.76], [-8.56, 0.0, 12.8], [-12.84, -6.07, 13.79], [-14.25, -8.48, 14.25], [-12.68, -7.4, 15.3], [-14.24, -6.43, 15.99], [-13.05, -8.75, 16.68], [-14.49, -9.83, 17.78], [-12.72, -5.94, 18.9], [-4.28, -4.56, 6.72], [-5.7, -5.0, 7.96], [-4.28, -1.33, 8.65], [-5.71, -3.67, 9.31], [-4.28, -2.49, 10.33], [-5.71, -1.33, 11.3], [-4.28, -3.85, 11.76], [-5.71, -4.95, 12.8], [-4.28, -1.12, 13.8], [-5.69, -3.58, 14.22], [-4.44, -2.44, 15.29], [-5.77, -1.35, 16.28], [-4.1, -3.86, 16.65], [-5.47, -4.89, 17.81], [-4.46, -1.14, 18.42], [-9.98, -9.51, 6.72], [-5.7, -0.05, 7.96], [-9.98, -6.28, 8.65], [-11.42, -8.61, 9.31], [-9.99, -7.44, 10.33], [-11.42, -6.28, 11.3], [-9.99, -8.79, 11.76], [-5.71, 0.0, 12.8], [-10.02, -6.03, 13.88], [-11.41, -8.52, 14.23], [-9.94, -7.42, 15.31], [-11.42, -6.38, 16.42], [-10.17, -8.84, 16.73], [-11.73, -9.81, 17.82], [-9.75, -6.34, 18.83], [-12.84, -4.56, 6.72], [-14.26, -5.0, 7.96], [-1.42, -1.33, 8.65], [-2.86, -3.67, 9.31], [-12.84, -2.49, 10.33], [-2.86, -1.33, 11.3], [-12.84, -3.85, 11.76], [-2.85, -4.95, 12.8], [-1.41, -1.16, 13.72], [-2.87, -3.52, 14.24], [-1.44, -2.5, 15.26], [-2.87, -1.49, 16.04], [-12.62, -3.85, 16.68], [-2.65, -4.6, 17.94], [-1.68, -1.16, 18.26], [-7.13, -9.51, 6.72], [-2.85, -0.05, 7.96], [-7.13, -6.28, 8.65], [-8.56, -8.61, 9.31], [-7.13, -7.44, 10.33], [-8.56, -6.28, 11.3], [-7.14, -8.79, 11.76], [-2.85, 0.0, 12.8], [-7.15, -6.05, 13.83], [-8.57, -8.53, 14.23], [-7.26, -7.45, 15.32], [-8.56, -6.34, 16.36], [-7.26, -8.86, 16.73], [-8.79, -9.69, 17.91], [-6.86, -6.21, 18.43], [-15.69, -9.51, 6.72], [-11.41, -0.05, 7.96], [-4.28, -6.28, 8.65], [-5.71, -8.61, 9.31], [-15.69, -7.44, 10.33], [-5.71, -6.28, 11.3], [-15.7, -8.79, 11.76], [0.0, 0.0, 12.8], [-4.3, -6.12, 13.71], [-5.75, -8.47, 14.25], [-4.27, -7.42, 15.26], [-5.68, -6.4, 16.1], [-15.89, -8.83, 16.65], [-5.81, -9.91, 17.81], [-3.89, -6.11, 18.21], [-2.24, -2.87, 31.72], [-1.81, -1.09, 29.55], [-3.57, -1.6, 28.33], [-2.25, -2.87, 27.12], [-1.81, -1.09, 24.93], [-2.24, -2.88, 22.7], [-3.51, -1.63, 21.48], [-1.75, -1.05, 20.31], [-12.77, -5.91, 31.72], [-12.34, -4.13, 29.55], [-2.69, -4.64, 28.33], [-12.78, -5.91, 27.12], [-12.35, -4.13, 24.93], [-12.82, -5.94, 22.73], [-2.75, -4.68, 21.53], [-12.39, -4.18, 20.34], [-11.9, -8.96, 31.72], [-11.47, -7.18, 29.55], [-13.22, -7.69, 28.33], [-11.9, -8.96, 27.12], [-11.47, -7.18, 24.93], [-11.89, -8.95, 22.7], [-13.23, -7.66, 21.42], [-11.48, -7.13, 20.26], [-10.58, -3.63, 31.72], [-10.15, -1.85, 29.55], [-11.91, -2.36, 28.33], [-10.59, -3.63, 27.12], [-10.15, -1.85, 24.93], [-10.61, -3.62, 22.69], [-11.88, -2.34, 21.46], [-10.18, -1.79, 20.2], [-9.7, -6.67, 31.72], [-9.27, -4.9, 29.55], [-11.03, -5.4, 28.33], [-9.71, -6.67, 27.12], [-9.27, -4.9, 24.93], [-9.73, -6.68, 22.74], [-11.1, -5.45, 21.56], [-9.37, -4.87, 20.38], [-8.82, -9.72, 31.72], [-8.39, -7.94, 29.55], [-10.15, -8.45, 28.33], [-8.83, -9.72, 27.12], [-8.4, -7.94, 24.93], [-8.83, -9.7, 22.71], [-10.11, -8.41, 21.47], [-8.4, -7.95, 20.21], [-7.51, -4.39, 31.72], [-7.08, -2.61, 29.55], [-8.83, -3.12, 28.33], [-7.52, -4.39, 27.12], [-7.08, -2.61, 24.93], [-7.55, -4.37, 22.74], [-8.81, -3.06, 21.47], [-7.06, -2.62, 20.27], [-6.63, -7.44, 31.72], [-6.2, -5.66, 29.55], [-7.96, -6.17, 28.33], [-6.64, -7.43, 27.12], [-6.2, -5.66, 24.93], [-6.65, -7.43, 22.69], [-8.02, -6.15, 21.52], [-6.31, -5.61, 20.36], [-11.46, -0.59, 31.72], [-5.32, -8.7, 29.55], [-7.08, -9.21, 28.33], [-11.47, -0.58, 27.12], [-5.32, -8.7, 24.93], [-11.46, -0.58, 22.72], [-7.06, -9.2, 21.5], [-5.25, -8.75, 20.33], [-4.43, -5.15, 31.72], [-4.0, -3.37, 29.55], [-5.76, -3.88, 28.33], [-4.44, -5.15, 27.12], [-4.01, -3.37, 24.93], [-4.46, -5.17, 22.72], [-5.78, -3.88, 21.54], [-4.04, -3.41, 20.27], [-14.97, -8.2, 31.72], [-14.54, -6.42, 29.55], [-4.88, -6.93, 28.33], [-14.98, -8.2, 27.12], [-14.54, -6.42, 24.93], [-14.95, -8.19, 22.68], [-4.91, -6.9, 21.46], [-14.61, -6.37, 20.22], [-8.39, -1.35, 31.72], [-13.66, -9.46, 29.55], [-15.42, -9.97, 28.33], [-8.39, -1.34, 27.12], [-13.66, -9.46, 24.93], [-8.39, -1.34, 22.71], [-15.38, -9.99, 21.48], [-13.51, -9.55, 20.29], [-5.31, -2.11, 31.72], [-4.88, -0.33, 29.55], [-6.64, -0.84, 28.33], [-5.32, -2.11, 27.12], [-4.88, -0.33, 24.93], [-5.29, -2.12, 22.73], [-6.56, -0.88, 21.52], [-4.78, -0.3, 20.33]], "largest_force_eV_per_A": 0.065}, "run_times": ["structure search with the learned potential PET-MAD and D3 (224 atoms): 545 s on 16 vCPUs (AMD EPYC).", "r²SCAN+rVV10 relaxation of a slab in our DFT code, 5 runs (104 to 224 atoms): 34 to 2,067 s each on 16 vCPUs (AMD EPYC).", "r²SCAN+rVV10 single point of a slab in our DFT code, 2 runs (224 atoms): 251 to 394 s each on 60 vCPUs (AMD EPYC, Intel Xeon).", "r²SCAN+rVV10 single point of a slab in our DFT code, 3 runs (104 to 120 atoms): 30 to 503 s each on 16 vCPUs (AMD EPYC, Intel Xeon)."]}